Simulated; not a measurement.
{"formula": "Mg2Ir5InB2", "space_group": "P4/mbm", "property": "optical response and colour of a metal", "method": {"name": "r²SCAN", "program": "dft", "known_error": "In our tests on 21 metals, its reflectance near 633 nm missed the measured one by 4 percentage points in the median, but by 19 to 28 in copper, TiN and AuAl₂, and in an earlier test by 38 in VN."}, "notes": ["The spectrum is that of independent particles, without local fields or spin–orbit coupling. The free electrons' damping isn't calculated, but taken as 0.1 eV. The transitions between bands are smeared by 0.1 eV, and their lifetimes, which would smooth peaks and dips, are left out.", "A reflectance is a flat surface's at normal incidence, and the colour is that of its mirror reflection in daylight. They and ε are means over polarisations. The film is free-standing and has that mean ε, and the sunlight is AM1.5G. The sphere is far smaller than the wavelength, and a value for a range is a mean over photon energy.", "The lowest plasmon is taken as the first energy at which ε₁ rises through zero with an ε₂ under 2, or under 5 if that zero is sharp. The strongest peak of energy loss can lie far higher. Over 8 eV ε₁ often grazes zero, so the plasmon can be many eV wide, and another zero could have counted. Its energy hasn't been tested against measurement."], "structure": {"cell": {"a": 9.633, "c": 2.96}, "sites": [["Mg", "4g", 0.1775, 0.6775, 0], ["Ir", "2c", 0, 0.5, 0.5], ["Ir", "8j", 0.0713, 0.2241, 0.5], ["In", "2a", 0, 0, 0], ["B", "4g", 0.3776, 0.8776, 0]], "relaxed_in": "r²SCAN", "starting_structure": "a calculated one from the Alexandria database"}, "values": {"unscreened_plasma_energy_of_free_electrons_eV": 4.63, "least_unscreened_plasma_energy_over_polarisations_eV": 3.91, "polarisation_of_plasmon_and_onset": "along c", "lowest_plasmon_eV": 20.81, "interband_onset_eV": null, "reflectance_percent": {"450 nm": 46, "550 nm": 46, "633 nm": 46, "650 nm": 46}, "permittivity_at_633_nm": {"ε1": 4.4, "ε2": 16}, "interband_ε2": {"0.5 eV": 37, "0.75 eV": 34, "1 eV": 20, "1.25 eV": 13, "1.5 eV": 13, "2 eV": 16, "3 eV": 11, "5 eV": 9.0}, "colour_CIELAB": {"L*": 74, "a*": -2, "b*": 1, "C*": 2}, "sunlight_absorbed_by_an_opaque_piece_percent": 46, "daylight_through_a_10_nm_film_percent": 27, "width_of_hyperbolic_range_eV": 0.0, "absorption_of_a_small_sphere_in_water_um2_per_um3": {"400 to 700 nm": 16, "700 to 1350 nm": 8.1}, "mean_interband_ε2_from_800_to_2500_nm": 23}, "ground_state": {"method": "r²SCAN", "program": "dft", "energy_above_hull_meV_per_atom": 0, "magnetic_order": "none"}, "notes_on_the_results": {"notes": ["The free electrons' plasma energy is 4.63 eV (3.9 across c and 5.8 along c). The plasmon is given for light polarised along c, where the crystal conducts best. That polarisation's ε₁ first rises through zero at 1.48 eV, but with an ε₂ of 10 that is too damped to count as a plasmon. The lowest zero that is sharp, or has little loss, is the plasmon at 20.81 eV.", "Up to 8 eV, the mean ε₂ of the transitions between bands has a local peak of 18 at 2.4 eV. For light polarised along c, the ε₂ of the transitions between bands is already over 1 at 0.3 eV, the lowest energy that is looked at, so no onset is given. A clear window, in which it stays under 1 just above the plasmon, is looked for only where the plasmon lies under 5 eV.", "Between 0.5 and 5 eV, a small sphere of it in water absorbs with its most prominent peak at 1.38 eV, where its cross-section for each volume is 11 μm² per μm³ and ε is −3.2 + 10i for the polarisation that absorbs most. By 5 eV that cross-section has risen further, to 46. The sphere's plasmon needs ε₁ near −3.5 and a small ε₂.", "From 6.22 eV to 6.96 eV, ε₁ is negative for one polarisation and positive for another, and that is the widest of several such stretches. But to count as hyperbolic it has to be larger in size than ε₂ in both, and no such range is 0.05 eV wide. Within that stretch it comes nearest at 6.68 eV, where ε is 1.3 + 7.0i across c and −0.56 + 6.8i along c."]}, "run_times": {"this_property": ["r²SCAN single point with independent-particle optics (20 atoms, 256 k-points, 262 bands, k·p interpolation between the k-points): 5.5 min on 4 vCPUs (Intel Xeon)."]}}